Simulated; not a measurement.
{"formula": "KAlSe2", "space_group": "C2/c", "property": "band gap", "method": {"name": "HSE06, without phonons or spin–orbit coupling, but for the values that name the coupling", "program": "dft", "known_error": "In our tests on 150 semiconductors to which it gave 1 to 4 eV, HSE06 missed the measured gap by 0.3 eV on average, and was up to about 1 eV too narrow in ionic ones."}, "notes": ["HSE06's band edges were sought on its k-mesh, at points where the ground state's bands lie at or near their edges, and where its own levels pointed to a narrower gap. So a place that symmetry doesn't fix is usually taken from those bands, and is only rough.", "Coordinates of k are in the reciprocal axes of the conventional cell."], "structure": {"cell": {"a": 7.972, "b": 11.031, "c": 6.063, "beta": 119.36}, "sites": [["K", "4e", 0, 0.1333, 0.25], ["Al", "4e", 0, 0.5065, 0.25], ["Se", "8f", 0.1939, 0.385, 0.1342]], "relaxed_in": "r²SCAN+rVV10", "starting_structure": "a calculated one from the Alexandria database"}, "values": {"band_gap_eV": 3.77, "gap_type": "indirect", "valence_top_at": "near k = (0, 0.33, 0)", "conduction_bottom_at": "Γ", "least_direct_gap_eV": 3.81, "least_direct_gap_at": "Γ", "band_gap_with_spin_orbit_eV": 3.76}, "ground_state": {"method": "r²SCAN+rVV10", "program": "dft", "energy_above_hull_meV_per_atom": 34, "band_gap_eV": 3.32, "magnetic_order": "none"}, "notes_on_the_results": {"notes": ["At their nearest, the two edges' k-points lie 0.19 Å⁻¹ apart.", "The gap with spin–orbit coupling is HSE06's, less the 0.01 eV that the coupling takes from the gap in r²SCAN on this structure.", "The remaining notes are on the crystal's structure and ground state.", "The crystal lies 34 meV per atom above another structure of this formula, one from the Materials Project in space group C2/c too but with its atoms arranged differently."]}, "run_times": {"this_property": ["HSE06 single point with band energies (8 atoms, 3×3×3 k-mesh, bands at 7 k-points): 12 s on 16 vCPUs (Intel Xeon).", "r²SCAN single point, 2 runs (8 atoms): 14 s (45 k-points) and 31 s (160 k-points) on 4 vCPUs (Intel Xeon).", "r²SCAN single point with band energies, 2 runs (8 atoms, 45 k-points): 23 s (bands at 15 k-points) and 51 s (bands at 98 k-points) on 4 vCPUs (Intel Xeon).", "r²SCAN+SOC single point with band energies (8 atoms, 45 k-points, with a search for the band edges over many further k-points): 23 s on 16 vCPUs (Intel Xeon).", "Together these used 17 vCPU-minutes.", "Of these, the runs added for a study of the band edges with spin–orbit coupling (methods run: r²SCAN, r²SCAN+SOC) used 14 vCPU-minutes.", "A calculation may also rest on runs that weren't added for it."]}}